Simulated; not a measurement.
{"formula": "Ba2SrGe12O27", "space_group": "C2", "property": "band gap under pressure", "method": {"name": "r²SCAN, from cells of slightly less and more volume with the shape and atoms relaxed, at 0 K", "program": "dft", "known_error": "In our tests of r²SCAN on nine mostly stiff crystals without moments, the gap's dE/d ln V was on average 1.0 eV from the measured one and its dE/dP 7 meV per GPa, though a soft crystal's error per GPa can be many times that."}, "notes": ["The remaining notes are on the crystal's structure and ground state.", "The gap in r²SCAN is typically 20 to 30% too narrow, by our tests."], "values": {"gap_slope_with_pressure_meV_per_GPa": 64.4, "gap_slope_with_log_volume_eV": -6.35, "least_direct_gap_slope_with_log_volume_eV": -6.36, "hydrostatic_bulk_modulus_GPa": 98.7}, "structure": {"cell": {"a": 20.029, "b": 11.56, "c": 4.76, "beta": 90.48}, "sites": [["Ba", "4c", 0.1659, 0.0004, 0.0027], ["Sr", "2a", 0, 0.4938, 0], ["Ge", "2a", 0, 0.1676, 0], ["Ge", "2b", 0, 0.986, 0.5], ["Ge", "4c", 0.074, 0.7499, 0.4021], ["Ge", "4c", 0.0887, 0.2578, 0.5], ["Ge", "4c", 0.1653, 0.6641, 0.8969], ["Ge", "4c", 0.1682, 0.4842, 0.405], ["Ge", "4c", 0.2445, 0.259, 0.5908], ["O", "2b", 0, 0.6782, 0.5], ["O", "4c", 0.0314, 0.2904, 0.7659], ["O", "4c", 0.0446, 0.0599, 0.763], ["O", "4c", 0.0544, 0.8947, 0.3034], ["O", "4c", 0.0759, 0.1541, 0.2363], ["O", "4c", 0.0885, 0.6576, 0.1189], ["O", "4c", 0.1048, 0.3854, 0.2992], ["O", "4c", 0.1241, 0.5515, 0.6735], ["O", "4c", 0.1307, 0.7824, 0.6711], ["O", "4c", 0.1624, 0.2186, 0.6914], ["O", "4c", 0.2006, 0.78, 0.1278], ["O", "4c", 0.2061, 0.5538, 0.1249], ["O", "4c", 0.2414, 0.4069, 0.4985], ["O", "4c", 0.2429, 0.6584, 0.6763]], "relaxed_in": "r²SCAN", "starting_structure": "a guess, made by putting other elements into another crystal's structure, and relaxing or resizing it with learned potentials"}, "ground_state": {"method": "r²SCAN", "program": "dft", "energy_above_hull_meV_per_atom": 1, "band_gap_eV": 4.04, "magnetic_order": "none"}, "notes_on_the_results": {"notes": ["With 2% less and more volume (steps of 0.02 in ln V), and the shape and atoms relaxed, the pressure changes by +2.06 and −1.89 GPa, which is a bulk modulus of 98.7 GPa. Each 1% of volume changes a by 0.36%, b by 0.37% and c by 0.26%, and the angles too.", "The r²SCAN gap changes by +125 meV when squeezed and by −129 meV when stretched, so dE/d ln V is −6.35 eV and dE/dP is 64.4 meV per GPa.", "The gap stays direct, so the least direct gap has nearly the same slope."]}, "run_times": {"this_property": ["r²SCAN relaxation in a fixed cell, 7 runs (42 atoms, 84 k-points): from 64 s (3 steps) to 2.2 min (6 steps) on 16 vCPUs, summing to 11 min.", "r²SCAN single point with band energies, 3 runs (42 atoms, 16 k-points, bands at 31 k-points): 24 to 28 s each on 16 vCPUs, summing to 77 s.", "Together these used 3.3 vCPU-hours."]}}